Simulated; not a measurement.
{"formula": "MgAgZn4", "space_group": "F-43m", "property": "electric field gradients and quadrupole couplings", "method": {"name": "r²SCAN", "program": "dft", "known_error": "In our tests on 74 crystals, 83 quadrupole couplings of various elements lay typically 10% from the measured ones, and within 25% four times in five, though small ones can be far off."}, "notes": ["The gradients are for atoms at rest. Vzz is the tensor's principal value of largest size. A coupling is the size of eQVzz/h, for the isotope's tabulated quadrupole moment Q (Stone, IAEA, INDC(NDS)-0833, 2021)."], "structure": {"cell": {"a": 7.176}, "sites": [["Mg", "4a", 0, 0, 0], ["Ag", "4c", 0.25, 0.25, 0.25], ["Zn", "16e", 0.6249, 0.6249, 0.6249]], "relaxed_in": "r²SCAN", "starting_structure": "a calculated one from the Alexandria database"}, "values": {"sites": {"Mg": {"Vzz_1e21_V_per_m2": 0.0}, "Ag": {"Vzz_1e21_V_per_m2": 0.0}, "Zn": {"Vzz_1e21_V_per_m2": -2.83, "asymmetry": 0.0, "Vzz_axis": "along ⟨111⟩", "isotope": "67Zn", "quadrupole_coupling_size_MHz": 8.34, "highest_NQR_line_MHz": 2.5}}}, "ground_state": {"method": "r²SCAN", "program": "dft", "energy_above_hull_meV_per_atom": 0, "magnetic_order": "none"}, "notes_on_the_results": {"notes": ["Among the atoms of Zn, Vzz lies along 4 different directions."]}, "run_times": {"this_property": ["r²SCAN single point with electric field gradients, 2 runs (6 atoms): 11 s (2,000 k-points) and 19 s (16×16×16 k-mesh) on 4 vCPUs (AMD EPYC)."]}}